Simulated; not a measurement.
{"material": "Ca on GaSb(001)", "family": "semiconductors under one contact", "design": {"semiconductor": "GaSb", "face": "(001)", "contact": "Ca"}, "name": "Ca on GaSb(001)", "semiconductor": "GaSb", "semiconductor_face": "(001)", "contact": "Ca", "contact_structure": "fcc", "contact_space_group": "Fm-3m", "spin": "none, so any magnetic order is left out", "terminating_element": null, "segregated_element": null, "method": "Periodic cells of alternating semiconductor and contact, each with two interfaces and its own orientation of the contact, which takes the strain. The learned potential PET-MAD chose each cell's endings and arrangement. Our DFT code then relaxed all but the semiconductor's middle in r²SCAN (PAW, 480 eV). A barrier joins r²SCAN's Fermi level to the bulk's HSE06 band edges through the electrostatic potential in that middle, with spin–orbit coupling in the valence edge. It and the interface energy are means of the cell's two interfaces. The interface energy is against the bulk semiconductor and the strained contact, whose strain energy is the learned potential's, at the chemical potentials given, which are in the middle of any range that is left free, and against the pure element for any added atoms. That with no reservoir has each cell at the potentials that favour it least, of those that the two crystals allow. A relaxation has settled once its forces are under 0.12 eV/Å and the next step promises under 0.03 eV, or once they are under 0.35 eV/Å and two steps have gained under 0.03 eV.", "check_against_measurements": {"summary": "The calculated electron barriers were compared with 84 published values, for cleanly laid metals and a few silicides on 16 semiconductors, and their difference between two semiconductors under one contact was 0.42 eV off (root mean square), or 0.38 eV without two partly finished cases. Diamond, SiC, GaN and ZnO were then set aside, as their barriers had been 0.6 to 1.2 eV off in separate checks of changing the contact, and on the other eleven it was 0.30 eV off, against 0.58 eV for predicting none, with barriers that were 0.16 eV too low on average, and nearly 0.4 eV on ZnS, ZnTe and CdTe. The difference between two contacts on one III–V crystal was worse than predicting none, and so was that between two nitrides or other such compounds on Si or Ge. On Ge, counting a later comparison, six of the seven contacts that were calculated under 0.35 eV measure 0.49 to 0.60. The ordered alloys, InAs, GaSb, AlSb, AlP, BP, BAs, BeTe, CdSe, the polar faces of CdS, compound contacts on any of these but Si and Ge, hole barriers, interface energies and the effect of changing the face are unchecked.", "properties": {"electron barrier": {"bar": "missed, with an error in a change of 0.42 eV, against a bar of 0.40 and 1.50 for predicting no change, once two partly finished cases are counted", "least_change_taken_as_resolved": "0.45 eV"}}, "failed": {"a barrier's change between two contacts on one III–V crystal": "an error in a change of 0.22 eV, against a bar of 0.40 and 0.17 for predicting no change", "a barrier's change between two nitrides or other such compounds on Si or Ge": "an error in a change of 0.36 eV, against a bar of 0.40 and 0.26 for predicting no change"}}, "notes": ["every interface is clean and at 0 K; the search lets the outer 3 to 4 Å of each crystal mix, which for a reactive metal can take up most or all of the contact, as that may be only 11 Å thick", "the search is short and can miss the lowest arrangement, and the barriers have no image lowering or band bending", "the k-mesh is shifted to leave out the zone's centre, so states at a band's very edge aren't sampled; a negative barrier means that the Fermi level lies in the band, and its size is rough", "VASP supplied the band edges' small steps from the k-mesh to the true extrema, and the spin–orbit shift"], "caution": "Some of these results are doubtful; see the notes after them.", "electron_barrier_eV": -0.21, "hole_barrier_eV": 0.75, "hse06_band_gap_eV": 0.54, "interface_energy_J_per_m2": -3.18, "interface_energy_with_no_reservoir_J_per_m2": -3.01, "values_are": "means over the cells", "cells_without_a_result": 0, "barrier_standard_error_eV": 0.14, "barrier_standard_error_is": "from the 0.14 eV by which such a contact's cells usually scatter", "chemical_potentials_against_the_elements_eV": {"Ga": -0.23, "Sb": -0.23, "Ca": 0.0}, "cells": [{"contact_face": "(100)", "contact_strains_percent": [-1.5, -1.5], "area_angstrom2": 75.2, "formula": "Ca24Ga32Sb39", "electron_barrier_eV": -0.21, "hole_barrier_eV": 0.75, "interface_energy_J_per_m2": -3.18, "depth_of_the_deepest_atom_whose_bonding_differs_from_the_bulks_angstrom": 4.6, "k_mesh": [4, 4, 1], "largest_force_eV_per_angstrom": 0.113, "relaxation_settled": true, "thickest_mixed_layer_angstrom": 8.4, "contact_atoms": 24, "contact_atoms_over_3.6_angstrom_from_the_semiconductors": 0, "structure_from_the_learned_potential": {"lattice_angstrom": [[8.672, 0.0, 0.0], [0.0, 8.672, 0.0], [-3.035, 3.661, 37.318]], "species": ["Sb", "Sb", "Sb", "Ca", "Ca", "Ca", "Ca", "Sb", "Ga", "Ca", "Sb", "Ca", "Ga", "Ga", "Ga", "Ca", "Ca", "Ca", "Sb", "Sb", "Sb", "Sb", "Ga", "Ga", "Ga", "Ga", "Sb", "Sb", "Sb", "Sb", "Ga", "Ga", "Ga", "Ga", "Sb", "Sb", "Sb", "Sb", "Ga", "Ga", "Ga", "Ga", "Sb", "Sb", "Sb", "Sb", "Ga", "Ga", "Ga", "Ga", "Sb", "Sb", "Sb", "Sb", "Ga", "Ga", "Ga", "Ga", "Sb", "Sb", "Sb", "Sb", "Ga", "Ga", "Ga", "Ga", "Sb", "Sb", "Sb", "Sb", "Ca", "Ga", "Ga", "Ga", "Ga", "Ca", "Ca", "Ca", "Ca", "Sb", "Sb", "Sb", "Sb", "Ca", "Ca", "Ca", "Ca", "Ca", "Sb", "Sb", "Ca", "Ca", "Ca", "Ca", "Ca"], "cartesian_positions_angstrom": [[6.881, 1.294, -17.535], [2.502, 8.303, -16.866], [0.451, 5.012, -16.448], [1.021, 2.129, -15.992], [3.364, 5.723, -15.427], [8.063, 7.703, -15.435], [6.557, 3.705, -14.876], [3.673, 2.891, -14.349], [5.717, 6.589, -13.923], [2.782, 8.735, -13.594], [-0.316, 1.464, -13.396], [1.101, 4.281, -13.18], [5.959, 0.217, -12.993], [7.429, 6.474, -11.946], [1.317, 6.737, -11.742], [4.406, 2.293, -11.134], [4.329, 6.439, -11.197], [8.596, 2.113, -10.435], [6.548, 4.415, -10.174], [2.227, 0.061, -10.108], [2.069, 4.442, -10.114], [6.515, 8.541, -10.079], [4.342, 4.372, -8.512], [4.368, 8.593, -8.452], [0.023, 8.582, -8.426], [8.618, 4.438, -8.428], [4.331, 6.472, -6.894], [4.336, 2.162, -6.978], [0.005, 6.507, -6.86], [-0.001, 2.18, -6.933], [6.504, 2.168, -5.366], [6.504, 6.504, -5.366], [2.168, 2.168, -5.366], [2.168, 6.504, -5.366], [6.504, 4.336, -3.833], [6.504, 8.672, -3.833], [2.168, 4.336, -3.833], [2.168, 8.672, -3.833], [0.0, 0.0, -2.3], [0.0, 4.336, -2.3], [4.336, 0.0, -2.3], [4.336, 4.336, -2.3], [0.0, 2.168, -0.766], [0.0, 6.504, -0.766], [4.336, 2.168, -0.766], [4.336, 6.504, -0.766], [2.168, 6.504, 0.766], [2.168, 2.168, 0.766], [6.504, 6.504, 0.766], [6.504, 2.168, 0.766], [2.168, 8.672, 2.3], [2.168, 4.336, 2.3], [6.504, 8.672, 2.3], [6.504, 4.336, 2.3], [4.336, 4.336, 3.833], [4.336, 0.0, 3.833], [0.0, 4.336, 3.833], [0.0, 0.0, 3.833], [4.336, 6.504, 5.366], [4.336, 2.168, 5.366], [0.0, 6.504, 5.366], [0.0, 2.168, 5.366], [6.523, 2.144, 6.897], [6.593, 6.518, 6.91], [2.155, 2.167, 6.914], [2.08, 6.51, 6.9], [2.152, 0.04, 8.613], [2.119, 4.306, 8.599], [6.484, 0.064, 8.627], [6.481, 4.273, 8.518], [4.346, 6.505, 8.681], [-0.033, 7.786, 9.933], [-0.122, 5.212, 9.903], [4.344, 4.17, 10.476], [4.281, 0.219, 10.54], [2.017, 2.221, 11.184], [6.347, 2.187, 11.513], [6.131, 6.627, 12.186], [2.258, 6.313, 11.781], [-0.009, 0.018, 12.516], [-0.208, 4.399, 12.527], [3.805, 3.287, 13.66], [5.818, 6.804, 15.863], [1.076, 2.063, 14.655], [6.538, 3.855, 14.886], [8.745, 6.759, 15.048], [3.252, 5.118, 16.257], [4.424, 0.814, 15.43], [1.744, 8.476, 17.145], [9.092, 4.105, 16.789], [2.173, 2.494, 18.906], [7.54, 1.015, 18.043], [4.404, 7.715, 18.585], [0.997, 6.029, 19.449], [6.365, 4.396, 18.134]]}, "structure_relaxed_in_r2scan": {"lattice_angstrom": [[8.672, 0.0, 0.0], [0.0, 8.672, 0.0], [-3.029, 3.68, 37.346]], "species": ["Sb", "Sb", "Sb", "Ca", "Ca", "Ca", "Ca", "Sb", "Ga", "Ca", "Sb", "Ca", "Ga", "Ga", "Ga", "Ca", "Ca", "Ca", "Sb", "Sb", "Sb", "Sb", "Ga", "Ga", "Ga", "Ga", "Sb", "Sb", "Sb", "Sb", "Ga", "Ga", "Ga", "Ga", "Sb", "Sb", "Sb", "Sb", "Ga", "Ga", "Ga", "Ga", "Sb", "Sb", "Sb", "Sb", "Ga", "Ga", "Ga", "Ga", "Sb", "Sb", "Sb", "Sb", "Ga", "Ga", "Ga", "Ga", "Sb", "Sb", "Sb", "Sb", "Ga", "Ga", "Ga", "Ga", "Sb", "Sb", "Sb", "Sb", "Ca", "Ga", "Ga", "Ga", "Ga", "Ca", "Ca", "Ca", "Ca", "Sb", "Sb", "Sb", "Sb", "Ca", "Ca", "Ca", "Ca", "Ca", "Sb", "Sb", "Ca", "Ca", "Ca", "Ca", "Ca"], "cartesian_positions_angstrom": [[6.878, 1.327, -17.563], [2.525, 8.305, -16.902], [0.495, 5.003, -16.494], [1.008, 2.109, -16.01], [3.38, 5.746, -15.439], [8.077, 7.7, -15.456], [6.553, 3.638, -14.958], [3.633, 2.915, -14.405], [5.78, 6.492, -13.942], [2.782, 8.776, -13.594], [-0.366, 1.465, -13.408], [1.057, 4.278, -13.239], [5.864, 0.135, -12.989], [7.445, 6.454, -11.989], [1.33, 6.726, -11.734], [4.506, 2.264, -11.257], [4.356, 6.466, -11.24], [8.6, 2.105, -10.458], [6.554, 4.44, -10.135], [2.238, 0.066, -10.106], [2.081, 4.428, -10.136], [6.511, 8.597, -10.061], [4.352, 4.375, -8.503], [4.376, 8.629, -8.454], [0.018, 8.552, -8.432], [8.644, 4.425, -8.417], [4.326, 6.494, -6.891], [4.329, 2.17, -6.948], [0.013, 6.493, -6.839], [-0.001, 2.156, -6.926], [6.504, 2.168, -5.366], [6.504, 6.504, -5.366], [2.168, 2.168, -5.366], [2.168, 6.504, -5.366], [6.504, 4.336, -3.833], [6.504, 8.672, -3.833], [2.168, 4.336, -3.833], [2.168, 8.672, -3.833], [0.0, 0.0, -2.3], [0.0, 4.336, -2.3], [4.336, 0.0, -2.3], [4.336, 4.336, -2.3], [0.0, 2.168, -0.766], [0.0, 6.504, -0.766], [4.336, 2.168, -0.766], [4.336, 6.504, -0.766], [2.168, 6.504, 0.766], [2.168, 2.168, 0.766], [6.504, 6.504, 0.766], [6.504, 2.168, 0.766], [2.168, 8.672, 2.3], [2.168, 4.336, 2.3], [6.504, 8.672, 2.3], [6.504, 4.336, 2.3], [4.336, 4.336, 3.833], [4.336, 0.0, 3.833], [0.0, 4.336, 3.833], [0.0, 0.0, 3.833], [4.336, 6.504, 5.366], [4.336, 2.168, 5.366], [0.0, 6.504, 5.366], [0.0, 2.168, 5.366], [6.529, 2.132, 6.907], [6.595, 6.513, 6.931], [2.149, 2.166, 6.941], [2.073, 6.517, 6.934], [2.174, 0.062, 8.688], [2.134, 4.293, 8.665], [6.469, 0.087, 8.711], [6.443, 4.239, 8.558], [4.345, 6.488, 8.697], [-0.032, 7.767, 9.962], [-0.142, 5.192, 9.914], [4.362, 4.247, 10.562], [4.276, 0.108, 10.599], [2.047, 2.204, 11.197], [6.356, 2.167, 11.47], [6.146, 6.61, 12.11], [2.305, 6.272, 11.785], [-0.005, 0.011, 12.516], [-0.202, 4.393, 12.517], [3.781, 3.334, 13.651], [5.837, 6.821, 15.896], [1.062, 2.091, 14.654], [6.52, 3.909, 14.849], [8.753, 6.75, 15.023], [3.238, 5.178, 16.264], [4.444, 0.855, 15.409], [1.758, 8.478, 17.116], [9.076, 4.128, 16.788], [2.212, 2.523, 18.856], [7.578, 0.999, 18.069], [4.426, 7.772, 18.575], [0.986, 6.047, 19.44], [6.298, 4.285, 18.132]]}}], "notes_on_the_results": {"notes": ["in cell 1 the two interfaces together are rich in the semiconductor's anions, as the search could choose among a face's endings and add atoms; a real contact with fewer to draw on could have another barrier", "in cell 1 none of the contact's atoms is clear of the semiconductor's, so the Fermi level is the reacted layer's, which needn't be a metal", "at electron barriers under 0.20 eV the Fermi level is inside r²SCAN's own conduction band, whose electrons may hold the barrier up", "in its cell the two crystals have mixed, so the interface isn't abrupt: the barrier there is that of the mixed layer found, and not of the contact's own crystal and face, and the interface energy includes the heat of that reaction, as far as this thin cell and short search let it go", "the search could add or remove atoms at the chemical potentials given, as if from a reservoir, and the interface energy includes what that gained; had the two crystals been their only source, with pure elements left over, the same cells would give −3.01 J/m², or less if those elements reacted in turn", "the calculated gap is 0.2 to 0.4 eV narrower than the measured one"]}, "run_times": ["structure search with the learned potential PET-MAD (95 atoms): 585 s on 16 vCPUs (AMD EPYC).", "r²SCAN relaxation in our DFT code (95 atoms): 104 s on 16 vCPUs (AMD EPYC).", "r²SCAN single point in our DFT code (95 atoms): 605 s on 16 vCPUs (AMD EPYC)."]}